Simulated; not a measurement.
{"formula": "NiCoF4", "space_group": "Cmmm", "property": "phonon spectrum", "method": {"name": "harmonic phonons by finite displacements in r²SCAN+U", "program": "The DFT code for the forces and phonopy 4.13 for the dynamical matrices, with our own scripts for the force constants, their interpolation and the sums", "known_error": "In our tests of r²SCAN on magnetic insulators, mostly with a U, the highest optical frequency at Γ, without any longitudinal shift, was typically 1% from the measured one and at worst 35% (17 crystals), and the entropy, which lacks the spins' part, up to 22% too low (4). Those tests had phonopy's usual interpolation, and not this one, which hasn't been tested against measurement. It's least sure for the softest sound waves, which it can make too stiff or too soft, and so for the displacements, above all in layers, chains or molecules."}, "notes": ["The force constants are from frozen waves at 8 distinct wavevectors, on a superlattice that is at least 11 Å across.", "The LO–TO splitting is from Born charges and ε∞ found by perturbation theory with PBEsol+U, on the crystal as relaxed in PBEsol+U, with a U of 3.32 eV on Co and 6.2 eV on Ni, so the longitudinal modes and the highest frequency are less sure than the rest.", "The optical frequencies at Γ are without the shift of the longitudinal modes.", "The sums over the modes are given whether or not the crystal survives to each temperature, and leave out anharmonicity, thermal expansion and the spins' part.", "The forces are those of its calculated ferrimagnetic order at 0 K.", "An instability between the calculated wavevectors could be missed, as could a weak one to a uniform strain.", "The Debye temperature is that of a Debye spectrum with the same mean frequency, and can lie far from the usual one, which rests on the sound waves.", "Wavevectors q are in the reciprocal axes of the conventional cell.", "The remaining notes are on the crystal's structure and ground state.", "In our tests on five chlorides and bromides, the gap in r²SCAN with a U was up to 1.5 eV too narrow. We have tested no fluoride, whose gap may be several eV too narrow.", "r²SCAN+U can choose the wrong magnetic order, or give one to a crystal that really has none."], "values": {"has_imaginary_modes": false, "highest_frequency_cm-1": 541, "optical_frequencies_at_gamma_cm-1": [57, 159, 198, 206, 235, 276, 282, 290, 294, 363, 394, 398, 423, 432, 526], "highest_longitudinal_frequency_at_gamma_cm-1": 540, "frequencies_at_zone_boundary_cm-1": {"q = (1, 0, 0)": [70, 84, 89, 114, 118, 174, 186, 192, 283, 295, 316, 329, 367, 388, 425, 431, 493, 500], "q = (1, 0, 1/2)": [98, 103, 168, 174, 189, 201, 205, 222, 278, 278, 358, 358, 362, 373, 388, 403, 487, 492], "q = (1/2, 1/2, 0)": [101, 104, 114, 119, 147, 179, 194, 210, 266, 277, 293, 307, 362, 384, 411, 414, 533, 536], "q = (1/2, 1/2, 1/2)": [132, 137, 167, 168, 170, 179, 192, 204, 309, 317, 320, 325, 367, 375, 435, 440, 468, 476], "q = (0, 0, 1/2)": [135, 165, 177, 179, 180, 186, 194, 197, 282, 286, 349, 362, 381, 388, 388, 403, 480, 491]}, "dispersion_cm-1": {"(ζ, 0, 0)": {"ζ = 0": [0, 0, 0, 57, 159, 206, 227, 235, 276, 282, 294, 294, 363, 394, 398, 423, 526, 540], "ζ = 1/4*": [14, 39, 79, 84, 151, 199, 220, 225, 284, 286, 287, 294, 365, 390, 401, 423, 523, 541], "ζ = 1/2*": [32, 76, 114, 134, 146, 174, 187, 213, 284, 292, 295, 301, 368, 384, 409, 424, 514, 534], "ζ = 3/4*": [56, 106, 113, 120, 121, 159, 186, 199, 287, 295, 311, 312, 368, 386, 422, 424, 502, 514], "ζ = 1": [70, 84, 89, 114, 118, 174, 186, 192, 283, 295, 316, 329, 367, 388, 425, 431, 493, 500]}, "(0, ζ, 0)": {"ζ = 0": [0, 0, 0, 57, 159, 198, 235, 235, 281, 282, 290, 294, 363, 394, 398, 432, 526, 532], "ζ = 1/4*": [14, 37, 70, 82, 152, 195, 227, 232, 266, 282, 298, 300, 362, 393, 401, 432, 521, 534], "ζ = 1/2*": [32, 73, 90, 136, 146, 186, 193, 212, 268, 283, 305, 313, 361, 390, 408, 432, 512, 529], "ζ = 3/4*": [53, 94, 102, 123, 127, 177, 179, 198, 283, 297, 300, 325, 364, 388, 418, 432, 500, 511], "ζ = 1": [70, 84, 89, 114, 118, 174, 186, 192, 283, 295, 316, 329, 367, 388, 425, 431, 493, 500]}, "(0, 0, ζ)": {"ζ = 0": [0, 0, 0, 57, 159, 198, 206, 235, 276, 282, 290, 294, 389, 398, 423, 432, 508, 526], "ζ = 1/8*": [41, 42, 80, 89, 183, 190, 201, 234, 267, 280, 297, 305, 389, 399, 418, 428, 504, 522], "ζ = 1/4*": [83, 85, 121, 171, 172, 190, 229, 233, 245, 260, 325, 325, 386, 403, 405, 419, 494, 512], "ζ = 3/8*": [124, 127, 159, 162, 182, 213, 216, 227, 240, 279, 342, 351, 379, 393, 400, 409, 483, 498], "ζ = 1/2": [135, 165, 177, 179, 180, 186, 194, 197, 282, 286, 349, 362, 381, 388, 388, 403, 480, 491]}}, "density_of_states": {"bin_width_cm-1": 40, "percent_of_modes": [0, 2, 8, 11, 15, 9, 6, 9, 8, 10, 9, 3, 7, 2]}, "mean_frequency_cm-1": 281, "mean_frequency_by_element_cm-1": {"Ni": 234, "Co": 225, "F": 306}, "debye_temperature_of_the_mean_frequency_K": 538, "widest_gap_cm-1": 0, "zero_point_energy_meV_per_atom": 52.2, "vibrational_free_energy_meV_per_atom": {"50 K": 52, "100 K": 50, "200 K": 40, "298 K": 21, "600 K": -77, "1000 K": -265}, "vibrational_entropy_J_per_K_mol_atoms": {"50 K": 1.2, "100 K": 5.4, "200 K": 14.8, "298 K": 22.6, "600 K": 38.5, "1000 K": 50.9}, "isochoric_heat_capacity_J_per_K_mol_atoms": {"50 K": 3.1, "100 K": 9.5, "200 K": 17.7, "298 K": 21.0, "600 K": 23.9, "1000 K": 24.5}, "isochoric_specific_heat_at_298_K_J_per_g_K": 0.652, "mean_on_site_force_constant_N_per_m": {"Ni": 230, "Co": 216, "F": 124}, "rms_displacement_along_one_axis_at_298_K_Å": {"Ni": 0.078, "Co": 0.079, "F": 0.104}, "rms_displacement_along_one_axis_at_0_K_Å": {"Ni": 0.04, "Co": 0.041, "F": 0.062}, "rms_displacement_by_axis_at_298_K_Å": {"Ni": {"a": 0.079, "b": 0.084, "c": 0.07}, "Co": {"a": 0.087, "b": 0.08, "c": 0.069}, "F": {"a": 0.111, "b": 0.113, "c": 0.086}}}, "structure": {"cell": {"a": 6.607, "b": 6.631, "c": 3.127}, "sites": [["Ni", "2a", 0, 0, 0], ["Co", "2c", 0.5, 0, 0.5], ["F", "4g", 0.3013, 0, 0], ["F", "4j", 0, 0.1943, 0.5]], "relaxed_in": "r²SCAN+U (U = 2.4 eV on Ni and 2.3 eV on Co)", "starting_structure": "a calculated one from the Alexandria database"}, "ground_state": {"method": "r²SCAN+U", "program": "dft", "energy_above_hull_meV_per_atom": 1, "magnetic_order": "ferrimagnetic"}, "notes_on_the_results": {"notes": ["For the interpolation, each force constant, apart from the dipoles' part, which is summed by Ewald's method, is shared among its pair's periodic images, with weights that fall as the seventh power of their distance, and the shares are then adjusted to meet Born and Huang's conditions of rotational invariance and zero stress. That leaves the modes at the superlattice's own wavevectors as they were calculated.", "The zone's boundary is listed only where a wave doubles the cell. The softest mode there has 38% of its kinetic energy on Ni, 35% on Co and 28% on F, and moves the atoms mostly along a.", "The spectrum has no gap wider than 6 cm⁻¹.", "The dispersion's lines are in the reciprocal axes of the conventional cell, and run from Γ up to the wave that doubles the primitive cell. A point with * is interpolated, which is least sure for the lowest branches, and can make a real mode imaginary, or an imaginary one real. At ζ = 0 the longitudinal modes have their shift for that direction."]}, "run_times": {"this_property": ["r²SCAN+U single point, 32 runs (spin-polarised): from 10 s (6 atoms, 128 k-points) to 1.9 min (12 atoms, 64 k-points) on 4 vCPUs (AMD EPYC), summing to 30 min.", "r²SCAN+U single point, 12 runs (24 atoms, 32 k-points, spin-polarised): 43 to 60 s each on 16 vCPUs (AMD EPYC), summing to 9.7 min.", "PBEsol+U single point, 5 runs (6 atoms, spin-polarised): from 5 s (64 k-points, light settings) to 9 s (512 k-points) on 4 vCPUs (AMD EPYC), summing to 33 s.", "PBEsol+U search for the lowest filling of the orbitals, 2 runs (6 atoms, 45 k-points, spin-polarised, light settings): 3 to 8 s each on 4 vCPUs (AMD EPYC).", "PBEsol+U relaxation (6 atoms, 128 k-points, spin-polarised, 5 steps): 11 s on 4 vCPUs (AMD EPYC).", "PBEsol+U single point with band energies, 2 runs (6 atoms, 512 k-points, spin-polarised): 8 s (bands at 21 k-points) and 15 s (bands at 154 k-points) on 4 vCPUs (AMD EPYC).", "PBEsol+U DFPT permittivity and Born charges with their ground state (6 atoms, 128 k-points, further k-points of its own for the field's response, spin-polarised): 39 s on 4 vCPUs (AMD EPYC).", "phonopy, phonon spectrum and thermal properties from given force constants (6 atoms): 2 s on 4 vCPUs (AMD EPYC).", "phonopy, phonon spectrum and thermal properties from given force constants (6 atoms): 6 s on 1 vCPU (Intel Xeon).", "phonopy, phonon density of states from given force constants (6 atoms): 2 s on 1 vCPU (Intel Xeon).", "phonopy, phonon dispersion from given force constants (6 atoms): 1 s on 1 vCPU (Intel Xeon).", "Together these used 4.7 vCPU-hours."]}}